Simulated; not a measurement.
{"series": "Films of CaPt5 (space group P6/mmm) with diffuse faces", "what_changes": "the face and the current's direction", "about": "These values are gathered from the members' own records, and the series may have further members that aren't given here. A pair of members is compared in the methods that have both. The methods disagree on it if two put it in opposite orders, each by more than any stated margin, and it's otherwise too close to tell if one is within that margin. Signs are counted likewise. A percentage is null where the mean size is within the margin. Agreement between methods doesn't show that they're right.", "quantities": [{"quantity": "the resistivity at 10 nm and 295 K, in µΩ cm", "methods_and_checks": ["Plane-wave PAW DFT, on perfect crystals, each at its functional's own 0 K lattice. Each film or square line is a flawless single crystal at 295 K, with the bulk's bands, and with walls that are assumed to scatter every electron diffusely. Grain boundaries, liners, surface states and confinement are left out, so the narrowest widths only show that model's limit. It's solved in the relaxation-time approximation, in which each state takes the transport time of the nearest patch of the Fermi surface in the bulk's full Boltzmann solution for scattering by phonons. A mean is over 192 evenly spread orientations, as for long grains in series. This model passed its lab check on elemental metals' films. With diffuse faces the main method differed from 16 measured rises in resistivity of thin single-crystal films, of 6 elemental metals and nearly all from one laboratory, by 39% on average (12 too low), where our limit for passing is 50%, and gave about half of the one magnet's. It differed from 12 less certain values by a factor of 1.5 on average. An earlier study of this model missed a stricter limit on more films. Lines are unchecked. No compound has a firm check. The indices count a conventional cell whose a, b and c are 5.35, 5.35 and 4.39 Å."], "members": [{"member": "(0001), with the current along [11-20]", "r²SCAN": 25.0, "PBEsol": 23.9, "RPBE": 26.6, "r²SCAN with spin–orbit coupling": 32.4}, {"member": "(0001), with the current at right angles to [11-20]", "r²SCAN": 25.0, "PBEsol": 23.9, "RPBE": 26.6, "r²SCAN with spin–orbit coupling": 32.4}, {"member": "(10-10), with the current along [0001]", "r²SCAN": 15.5, "PBEsol": 14.4, "RPBE": 16.9, "r²SCAN with spin–orbit coupling": 21.2}, {"member": "(10-10), with the current at right angles to [0001]", "r²SCAN": 27.2, "PBEsol": 25.9, "RPBE": 29.0, "r²SCAN with spin–orbit coupling": 35.1}, {"member": "(11-20), with the current along [0001]", "r²SCAN": 15.6, "PBEsol": 14.5, "RPBE": 17.0, "r²SCAN with spin–orbit coupling": 21.4}, {"member": "(11-20), with the current at right angles to [0001]", "r²SCAN": 28.6, "PBEsol": 27.3, "RPBE": 30.2, "r²SCAN with spin–orbit coupling": 36.5}, {"member": "(10-11), with the current along [-12-10]", "r²SCAN": 27.0, "PBEsol": 25.8, "RPBE": 28.6, "r²SCAN with spin–orbit coupling": 34.8}, {"member": "(10-11), with the current at right angles to [-12-10]", "r²SCAN": 25.6, "PBEsol": 24.4, "RPBE": 27.1, "r²SCAN with spin–orbit coupling": 33.1}], "agreement": {"margin": 0.2, "all methods": {"on_each_member's_sign": {"agree": 8, "disagree": 0}, "on_each_pair's_order": {"agree": 25, "disagree": 0, "too_close_to_tell": 3}}, "PBEsol against r²SCAN": {"on_each_member's_sign": {"agree": 8, "disagree": 0}, "on_each_pair's_order": {"agree": 25, "disagree": 0, "too_close_to_tell": 3}, "mean_difference": -1.18, "mean_absolute_difference_as_percent_of_the_mean_size": 5.0, "mean_absolute_difference_in_changes_between_members_as_percent_of_their_mean_size": 1.8}, "RPBE against r²SCAN": {"on_each_member's_sign": {"agree": 8, "disagree": 0}, "on_each_pair's_order": {"agree": 25, "disagree": 0, "too_close_to_tell": 3}, "mean_difference": 1.56, "mean_absolute_difference_as_percent_of_the_mean_size": 6.6, "mean_absolute_difference_in_changes_between_members_as_percent_of_their_mean_size": 2.6}, "r²SCAN with spin–orbit coupling against r²SCAN": {"on_each_member's_sign": {"agree": 8, "disagree": 0}, "on_each_pair's_order": {"agree": 25, "disagree": 0, "too_close_to_tell": 3}, "mean_difference": 7.17, "mean_absolute_difference_as_percent_of_the_mean_size": 30.3, "mean_absolute_difference_in_changes_between_members_as_percent_of_their_mean_size": 17.4}}}]}